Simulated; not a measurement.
{"formula": "CsCo2F6", "space_group": "I4_1/amd", "property": "electric field gradients and quadrupole couplings", "method": {"name": "r²SCAN+U (U = 2.3 eV on Co)", "program": "dft", "known_error": "In our tests on 74 crystals, none a known magnet or with a U, 83 quadrupole couplings lay typically 10% from the measured ones, but small ones can be far off, and in four salts with nearly degenerate d orbitals Fe's Mössbauer splittings were mostly 1.6 to 3 times too large."}, "notes": ["The gradients are for atoms at rest. Vzz is the tensor's principal value of largest size. A coupling is the size of eQVzz/h, for the isotope's tabulated quadrupole moment Q (Stone, IAEA, INDC(NDS)-0833, 2021). A site's number counts its element's sites in the structure's order.", "The gradients are those of the magnetic state, whose order, uneven filling of the orbitals or slight distortion can give a site a gradient or an asymmetry that the structure's symmetry forbids. Where it makes a site's atoms differ, the largest is given. An NQR line leaves out the hyperfine field of that order, which would split it.", "The remaining notes are on the crystal's structure and ground state.", "r²SCAN+U can choose the wrong magnetic order, or give one to a crystal that really has none.", "With a U, an order of the d orbitals can distort a crystal far more than it really does."], "caution": "Some of these results are doubtful; see the notes after them.", "structure": {"origin_choice": 2, "cell": {"a": 7.309, "c": 10.338}, "sites": [["Cs", "4a", 0, 0.75, 0.125], ["Co", "8d", 0, 0, 0.5], ["F", "8e", 0, 0.25, 0.1777], ["F", "16g", 0.3069, 0.5569, 0.875]], "relaxed_in": "r²SCAN+U (U = 2.3 eV on Co)", "starting_structure": "a calculated one from the Open Quantum Materials Database"}, "values": {"sites": {"Cs": {"Vzz_1e21_V_per_m2": -1.09, "asymmetry": 0.0, "isotope": "133Cs", "quadrupole_coupling_size_MHz": 0.09, "highest_NQR_line_MHz": 0.019}, "Co": {"Vzz_1e21_V_per_m2": -11.5, "asymmetry": 0.62, "Vzz_axis": "at 53° to its shortest bond (to F)", "isotope": "59Co", "quadrupole_coupling_size_MHz": 117, "highest_NQR_line_MHz": 24.0}, "F1": {"Vzz_1e21_V_per_m2": 8.72, "asymmetry": 0.12}, "F2": {"Vzz_1e21_V_per_m2": 9.18, "asymmetry": 0.21}}}, "ground_state": {"method": "r²SCAN+U", "program": "dft", "energy_above_hull_meV_per_atom": 8, "magnetic_order": "antiferromagnetic"}, "notes_on_the_results": {"notes": ["By Löwdin's projections, Co's d orbitals hold 6.90 electrons, and dxy + dx²−y² − (dxz + dyz)/2 − dz² is −0.40, with z along the axis of Vzz. These counts move charge from anions to cations, so they compare only between sites with like neighbours, and to about 0.03 electron. A positive imbalance makes Vzz more positive, but uneven p orbitals, which aren't counted, often outweigh it.", "At Cs, F1 and F2, a coarser mesh of k-points may change the gradient by up to a quarter, or by 0.04 × 10²¹ V/m² where it is small.", "The remaining notes are on the crystal's structure and ground state.", "The crystal's structure is within 0.1 Å of space group Fd-3m.", "The crystal's relaxation began in space group Fd-3m with 18 atoms in the primitive cell, and didn't keep that symmetry.", "The crystal lies 8 meV per atom above another structure of this formula, one built by analogy with a form of CsNi₂F₆, in space group Imma.", "The electrons with a U may settle in several states, and this is the lowest that a search found in this cell.", "The crystal comes out as a metal with its U, which suits insulators: a U favours moments, and an order of charges or orbitals that would open a gap can be missed."]}, "run_times": {"this_property": ["r²SCAN+U single point with electric field gradients, 2 runs (18 atoms, spin-polarised): 59 s (9×9×9 k-mesh) and 79 s (7×7×7 k-mesh) on 16 vCPUs.", "r²SCAN+U single point (18 atoms, 7×7×7 k-mesh, spin-polarised): 32 s on 16 vCPUs (AMD EPYC).", "Together these used 45 vCPU-minutes."]}}